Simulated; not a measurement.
{"material": "amorphous SiO₂/largely crystalline HfO₂ with an oxide layer of 50% Ce and 50% Ti", "family": "dipole layers between amorphous silica and largely crystalline hafnia", "design": {"dopant": "Ti", "codopant": "Ce", "share": 50}, "added_cations_1e14_per_cm2": {"Ce": 3.63, "Ti": 3.63}, "method": "Learned potentials made this structure. NEP89 quenched the two films, and PET-MAD relaxed them, and then, with every mass set to 25 u, melted the middle of the stack at 5000 K, held it at 3200 K for 4.5 ps, cooled it to 1400 K in 9 ps and then to 100 K, and relaxed it. r²SCAN at 500 eV (PAW, Γ point, dipole correction) then relaxed it for up to 12 steps, towards 0.12 eV/Å. Atoms tagged 0 stayed where the potentials put them, and those tagged 2 moved as one body. The undoped stacks' and crystalline oxides' values were calculated beforehand in the DFT code, with the same PAW files. A threshold shift is the vacuum step of a blank, which is the same stack with a layer of HfO₂, less this stack's.", "check_against_measurements": "This method missed its check: for six elements, differences between mean shifts were 0.32 V off, where 0.25 was allowed and predicting no change gives 0.44. That supports a large change's direction, and not its size. The other quantities are unchecked. No measured shift was compared for Ce. Measured with Ti alone, in other stacks: about +0.25 V for 1 nm of its oxide (Maeng et al., Applied Physics Letters 96, 082905, 2010).", "limits": "There is no silicon channel, gate metal or fixed charge, and the layer was put at the interface by hand. The potentials have no explicit long-range electrostatics. PET-MAD's energies favour large dipoles more than r²SCAN's do, so it probably exaggerates differences between layers. The slab's free faces can set its gap. The melt's height is fixed by an assumed volume for each oxide, which the added thickness mostly repeats.", "note": "This is one small glass. Its step scatters from glass to glass by 0.6 to 1.2 V, depending on the layer, so only the mean of many is a prediction. A state's shares are as the DFT code divides it among the atoms, and another division would give other shares.", "zero_of_the_shifts": "The blank only adds HfO₂ to HfO₂, which should shift nothing, yet its vacuum step lies 0.26 ± 0.05 V from that of the stack with no layer, for an unknown cause. So the zero of these shifts is unsure by about that much, and those from the blank were mostly more negative than the measured ones.", "threshold_shift_of_all_cells_V": {"mean": -0.348, "standard_error": 0.055, "cells": 124, "mean_from_the_stack_with_no_layer": -0.085}, "r2SCAN": {"vacuum_step_hafnia_less_silica_eV": -1.933, "slab_gap_eV": 1.25, "highest_filled_state_shares": {"Si": 0.07, "O": 0.93, "Hf": 0.0, "Ti": 0.0, "Ce": 0.0}, "lowest_empty_state_shares": {"Si": 0.0, "O": 0.03, "Hf": 0.0, "Ti": 0.0, "Ce": 0.97}, "threshold_shift_V": 0.149, "largest_force_left_eV_per_angstrom": 1.907, "dopants": {"Ce": {"effective_coordination_number": 5.33, "oxygen_bond_angstrom": 2.248, "share_of_its_oxygens_on_Si": 0.43, "share_of_its_oxygens_on_Hf": 0.52}, "Ti": {"effective_coordination_number": 4.12, "oxygen_bond_angstrom": 1.837, "share_of_its_oxygens_on_Si": 0.43, "share_of_its_oxygens_on_Hf": 0.36}}, "Si_O_Si_bridges": 38, "oxygens_on_one_Si": 19, "O_O_bonds": 0}, "structure_from_the_learned_potentials": {"cell_angstrom": [10.5, 10.5, 29.0], "elements": "Si Si Si O O Si O Si O O O O O Si O Si O Si O O O Si O O Si O O O O O Si Si Si O Si Si O Si O O O O Si O Si O O O O O Si Si O O O Si Si O O O Si O O Si O O O O O O O O O O Hf O Hf Hf Hf O O Hf O O O O O O Hf Hf O Hf Hf O O Hf Hf O O Hf Hf Hf O O O Hf O Hf O Hf Hf O O O O O Hf O O Hf O O O O O O O O O O Hf O O O O O Hf O O Hf O O O Hf Ti O O Ce O O O Ce Ti O Ce O O O Ti O O O O O O Ce Ti O", "tags": "011111111000010101011101111100100011001111100111110000000001000010010111211122221121122112212122121221212111221211121122111121211211222121222221111111111111111111111111", "positions_angstrom": [[6.223, 4.49, 6.406], [6.088, 4.311, 9.478], [8.454, 2.726, 10.421], [2.697, 3.122, 11.415], [7.999, 6.933, 10.414], [2.202, 6.06, 8.958], [1.013, 5.016, 9.069], [8.381, 2.742, 13.478], [3.749, 5.068, 15.902], [4.187, 0.811, 5.755], [7.568, 8.087, 5.857], [6.368, 3.982, 7.934], [7.666, 4.291, 5.658], [3.634, 9.071, 15.558], [9.73, 7.758, 7.338], [4.142, 2.468, 11.097], [4.166, 2.169, 7.95], [2.285, 4.709, 15.302], [9.373, 4.705, 7.592], [7.422, 3.935, 10.286], [2.714, 0.565, 12.989], [1.274, 10.495, 12.436], [4.89, 8.663, 6.21], [0.317, 9.795, 13.552], [6.533, 9.285, 11.713], [5.714, 5.839, 9.721], [8.394, 2.202, 11.938], [6.961, 10.434, 10.665], [3.679, 10.112, 8.049], [10.27, 10.38, 7.066], [7.486, 0.174, 9.16], [9.988, 9.17, 8.08], [6.169, 7.696, 6.666], [6.127, 0.39, 8.231], [6.514, 7.213, 9.771], [8.94, 7.638, 11.575], [9.416, 6.224, 5.309], [9.2, 7.764, 5.803], [9.903, 3.39, 10.051], [1.971, 7.125, 10.141], [1.801, 9.472, 11.286], [7.843, 0.962, 16.658], [1.118, 8.504, 10.222], [8.571, 9.499, 8.757], [10.389, 3.931, 8.605], [3.058, 9.166, 17.054], [8.254, 1.597, 9.278], [4.898, 3.516, 10.173], [5.751, 8.171, 10.835], [6.78, 6.343, 15.218], [9.216, 4.729, 5.962], [3.746, 9.859, 6.429], [6.428, 7.874, 8.29], [5.076, 3.48, 5.8], [2.205, 9.547, 5.888], [0.645, 10.102, 5.732], [0.906, 2.618, 6.063], [0.977, 9.071, 8.7], [0.717, 1.18, 5.261], [3.323, 6.064, 7.942], [3.995, 2.358, 6.329], [5.842, 6.102, 6.368], [2.51, 2.918, 5.937], [4.596, 0.791, 8.712], [4.236, 1.035, 10.274], [0.59, 2.769, 7.683], [10.373, 3.712, 5.386], [0.606, 1.353, 11.877], [10.183, 8.895, 5.037], [4.963, 2.479, 16.303], [4.858, 2.178, 12.542], [7.163, 2.164, 14.368], [9.777, 4.552, 22.14], [8.058, 3.138, 20.064], [8.117, 4.48, 18.533], [4.596, 5.833, 20.258], [1.028, 0.417, 22.433], [6.277, 8.325, 23.53], [2.773, 3.078, 23.533], [6.277, 9.799, 22.141], [6.577, 3.088, 18.106], [9.879, 2.025, 19.771], [6.277, 1.826, 21.948], [1.061, 0.738, 20.196], [4.591, 8.396, 20.338], [4.525, 1.782, 23.906], [1.027, 1.787, 23.906], [4.44, 0.678, 20.362], [6.284, 1.892, 19.801], [9.777, 3.08, 23.533], [2.778, 9.802, 22.147], [9.577, 7.21, 19.836], [6.274, 3.077, 23.532], [2.594, 3.229, 17.838], [1.027, 7.035, 23.906], [9.78, 8.329, 23.534], [4.323, 9.705, 18.834], [2.777, 1.829, 21.947], [6.161, 0.219, 18.571], [4.527, 0.415, 22.432], [4.525, 5.663, 22.426], [8.173, 9.966, 18.426], [6.28, 7.075, 21.944], [0.176, 9.102, 16.274], [8.023, 1.782, 23.904], [1.137, 9.929, 18.024], [10.073, 8.356, 10.649], [2.754, 2.106, 19.829], [8.028, 7.032, 23.899], [1.026, 5.668, 22.43], [6.179, 7.129, 19.782], [1.023, 4.229, 23.959], [2.766, 5.817, 18.381], [9.82, 2.246, 14.132], [1.228, 0.897, 16.302], [4.526, 4.223, 23.954], [0.946, 4.742, 18.384], [0.983, 6.2, 20.225], [9.783, 1.831, 21.949], [2.778, 8.327, 23.532], [9.837, 3.384, 18.226], [1.123, 3.337, 19.983], [9.696, 5.903, 18.334], [8.139, 0.642, 20.212], [8.025, 4.224, 23.955], [7.95, 5.858, 20.27], [9.779, 9.802, 22.146], [7.79, 8.376, 19.702], [9.544, 6.516, 15.422], [6.276, 4.549, 22.14], [2.911, 7.086, 19.915], [2.958, 0.785, 18.258], [4.528, 7.03, 23.899], [2.776, 7.078, 21.946], [9.788, 7.081, 21.947], [7.91, 8.68, 12.326], [8.026, 5.664, 22.428], [2.313, 8.864, 19.326], [2.774, 4.551, 22.144], [8.027, 0.413, 22.433], [4.529, 9.472, 23.957], [8.026, 9.474, 23.958], [1.029, 9.477, 23.963], [3.01, 1.833, 16.387], [6.372, 7.629, 16.513], [2.578, 8.364, 14.574], [5.531, 9.864, 12.829], [1.115, 3.207, 12.77], [5.366, 8.071, 18.075], [9.878, 0.668, 18.144], [1.134, 5.011, 16.393], [4.54, 4.527, 17.866], [8.236, 5.372, 15.022], [2.318, 3.074, 14.874], [0.598, 7.472, 14.441], [7.733, 8.724, 16.83], [9.785, 6.88, 12.699], [4.552, 3.113, 19.677], [4.437, 0.65, 13.417], [1.705, 5.327, 13.891], [8.436, 4.36, 13.464], [5.108, 8.438, 15.48], [6.526, 5.889, 18.04], [7.956, 4.041, 16.293], [10.12, 8.828, 18.884], [9.84, 0.37, 15.482], [6.855, 2.401, 16.237], [3.961, 0.23, 15.22]]}, "structure_after_r2SCAN": {"cell_angstrom": [10.5, 10.5, 29.0], "elements": "Si Si Si O O Si O Si O O O O O Si O Si O Si O O O Si O O Si O O O O O Si Si Si O Si Si O Si O O O O Si O Si O O O O O Si Si O O O Si Si O O O Si O O Si O O O O O O O O O O Hf O Hf Hf Hf O O Hf O O O O O O Hf Hf O Hf Hf O O Hf Hf O O Hf Hf Hf O O O Hf O Hf O Hf Hf O O O O O Hf O O Hf O O O O O O O O O O Hf O O O O O Hf O O Hf O O O Hf Ti O O Ce O O O Ce Ti O Ce O O O Ti O O O O O O Ce Ti O", "tags": "011111111000010101011101111100100011001111100111110000000001000010010111211122221121122112212122121221212111221211121122111121211211222121222221111111111111111111111111", "positions_angstrom": [[6.223, 4.49, 6.406], [6.003, 4.266, 9.486], [8.44, 2.646, 10.295], [2.571, 2.864, 11.32], [8.067, 6.845, 10.314], [2.434, 5.644, 8.785], [1.009, 5.0, 9.084], [8.563, 2.123, 13.292], [3.754, 3.938, 15.778], [4.187, 0.811, 5.755], [7.568, 8.087, 5.857], [6.368, 3.982, 7.934], [7.666, 4.291, 5.658], [3.775, 8.143, 15.201], [9.73, 7.758, 7.338], [4.107, 2.381, 11.097], [4.166, 2.169, 7.95], [2.282, 3.672, 15.169], [9.373, 4.705, 7.592], [7.287, 3.741, 10.349], [3.145, 0.113, 12.833], [1.726, 9.95, 12.412], [4.89, 8.663, 6.21], [0.779, 9.176, 13.501], [6.76, 9.338, 11.709], [5.749, 5.822, 9.768], [8.65, 1.881, 11.698], [7.033, 10.507, 10.634], [3.679, 10.112, 8.049], [10.27, 10.38, 7.066], [7.497, 0.19, 9.104], [9.988, 9.17, 8.08], [6.169, 7.696, 6.666], [6.127, 0.39, 8.231], [6.559, 7.195, 9.77], [9.068, 7.432, 11.47], [9.416, 6.224, 5.309], [9.2, 7.764, 5.803], [9.859, 3.398, 10.028], [2.398, 7.054, 9.549], [2.131, 8.967, 11.201], [7.815, 0.234, 15.835], [1.35, 8.221, 10.026], [8.571, 9.499, 8.757], [10.389, 3.931, 8.605], [3.358, 7.888, 16.757], [8.287, 1.607, 9.074], [4.772, 3.539, 10.21], [5.932, 8.2, 10.892], [7.125, 5.599, 15.072], [9.216, 4.729, 5.962], [3.746, 9.859, 6.429], [6.428, 7.874, 8.29], [5.076, 3.48, 5.8], [2.205, 9.547, 5.888], [0.645, 10.102, 5.732], [0.906, 2.618, 6.063], [0.977, 9.071, 8.7], [0.717, 1.18, 5.261], [3.584, 5.035, 7.957], [3.995, 2.358, 6.329], [5.842, 6.102, 6.368], [2.51, 2.918, 5.937], [4.596, 0.791, 8.712], [4.294, 0.978, 10.269], [0.59, 2.769, 7.683], [10.373, 3.712, 5.386], [0.862, 0.714, 11.835], [10.183, 8.895, 5.037], [4.974, 1.317, 15.342], [4.788, 2.107, 12.543], [7.112, 2.004, 13.933], [9.823, 3.311, 21.882], [8.007, 1.88, 19.753], [8.129, 3.288, 18.292], [4.599, 4.657, 19.997], [1.074, -0.824, 22.175], [6.323, 7.084, 23.272], [2.819, 1.838, 23.275], [6.323, 8.558, 21.883], [6.461, 1.919, 17.694], [9.898, 0.806, 19.524], [6.322, 0.586, 21.69], [1.09, -0.497, 19.811], [4.686, 7.148, 19.845], [4.571, 0.541, 23.648], [1.072, 0.546, 23.648], [4.5, -0.588, 20.063], [6.294, 0.723, 19.515], [9.822, 1.84, 23.275], [2.824, 8.561, 21.889], [9.676, 5.979, 19.604], [6.319, 1.836, 23.274], [2.714, 2.08, 17.727], [1.072, 5.794, 23.648], [9.826, 7.089, 23.276], [4.474, 8.531, 18.42], [2.823, 0.588, 21.689], [6.289, -0.871, 18.229], [4.572, -0.826, 22.174], [4.57, 4.423, 22.168], [8.218, 8.682, 18.326], [6.326, 5.834, 21.686], [0.467, 8.091, 16.011], [8.068, 0.541, 23.646], [1.176, 8.832, 17.82], [10.405, 7.777, 10.599], [2.832, 0.867, 19.565], [8.073, 5.791, 23.641], [1.072, 4.428, 22.172], [6.283, 5.896, 19.524], [1.068, 2.988, 23.701], [2.746, 4.726, 18.143], [9.72, 1.191, 13.961], [1.12, 0.012, 16.311], [4.571, 2.982, 23.696], [0.976, 3.517, 18.221], [1.027, 4.971, 19.997], [9.828, 0.59, 21.691], [2.823, 7.087, 23.274], [9.871, 2.172, 18.038], [1.165, 2.081, 19.788], [9.714, 4.69, 18.108], [8.177, -0.596, 20.017], [8.071, 2.984, 23.697], [8.044, 4.631, 20.049], [9.825, 8.561, 21.888], [7.908, 7.126, 19.558], [9.906, 5.633, 15.423], [6.322, 3.308, 21.882], [2.929, 5.962, 19.662], [3.112, -0.379, 17.916], [4.574, 5.789, 23.641], [2.821, 5.838, 21.688], [9.833, 5.84, 21.689], [8.224, 8.705, 12.131], [8.071, 4.423, 22.17], [2.407, 7.736, 19.011], [2.819, 3.31, 21.886], [8.072, -0.827, 22.175], [4.574, 8.231, 23.699], [8.071, 8.233, 23.7], [1.075, 8.236, 23.705], [2.908, 0.785, 16.1], [6.673, 7.116, 15.941], [2.853, 7.302, 14.189], [5.968, 9.964, 12.967], [0.962, 2.641, 12.583], [5.95, 7.087, 17.649], [9.727, -0.525, 17.878], [1.106, 3.697, 16.272], [4.546, 3.476, 17.795], [8.614, 4.576, 14.991], [2.267, 2.091, 14.591], [0.799, 6.766, 14.193], [8.13, 8.152, 16.302], [9.625, 6.592, 12.727], [4.614, 1.911, 19.534], [4.716, 0.636, 13.619], [1.718, 4.482, 13.852], [9.183, 3.636, 13.451], [5.361, 7.806, 14.955], [6.464, 4.544, 18.035], [8.084, 3.199, 16.157], [10.191, 7.624, 18.639], [9.798, -0.604, 15.28], [6.852, 1.653, 15.774], [3.684, -0.741, 15.037]]}, "run_times": ["melt and quench of 2 cells with the learned potential PET-MAD, 64 runs (168 atoms): 2,435 to 5,540 s each on 4 vCPUs (AMD EPYC, Intel Xeon).", "r²SCAN relaxation, 128 runs (168 atoms): 388 to 6,854 s each on 16 vCPUs (AMD EPYC, Intel Xeon).", "HSE06 single point, 3 runs (168 atoms): 588 to 840 s each on 16 vCPUs (AMD EPYC)."]}